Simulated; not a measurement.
{"formula": "C12H10I3N2Sb", "space_group": "P-1", "property": "orbital make-up of the electronic states", "method": {"name": "r²SCAN+rVV10, with Löwdin's projections of the states", "program": "our DFT code", "known_error": "In our tests on 61 crystals, our DFT code and VASP agreed within 0.05 eV on a centre and 1 point on a share nine times in ten, but another choice of orbitals often changes a share by 10 to 60% of itself, and typically moves a centre by 0.1 eV, or by 0.3 for an early metal's d and 0.7 for a metal's p."}, "notes": ["Our DFT code projects the states on free atoms' orbitals, made orthogonal by Löwdin's method, and our own script averages over energy, so counts and shares are approximate.", "A shell's centre is the mean energy of the middle 80% of its filled states, over all its element's atoms, and its marks are the means around their 10% and 90% points. Its count includes its share of the bonds, so a formally empty shell has one too.", "Energies are from the valence-band top, and states are counted down to −12 eV, or −17 for Sb 5s. A shell may have gaps between its marks, so its centre is a mean and needn't be a level. Weight in a distant band can pull a mark far out, and the centre too.", "The shares of the highest filled and the lowest empty state are means over any states that are degenerate with them. Those within 0.3 eV can differ, since a flatter band nearby can outweigh that state.", "The rest of the states lies in shells that aren't named, such as most elements' outer s, or in no orbital, as between the atoms.", "These states are calculated without spin–orbit coupling, which would split I 5p and Sb 5p.", "The remaining notes are on the crystal's structure and ground state.", "The gap in r²SCAN+rVV10 is typically 20 to 30% too narrow, by our tests.", "With spin–orbit coupling a gap in r²SCAN+rVV10 is usually too narrow, so it needn't be nearer the real one than the gap without."], "caution": "Some of these results are doubtful; see the notes after them.", "values": {"filled_shells": {"N 2p": {"electrons_per_atom": 3.5, "centre_eV": -5.33, "lower_mark_eV": -10.6, "upper_mark_eV": -1.9}, "H 1s": {"electrons_per_atom": 0.7, "centre_eV": -6.52, "lower_mark_eV": -10.5, "upper_mark_eV": -3.9}, "C 2p": {"electrons_per_atom": 2.7, "centre_eV": -5.55, "lower_mark_eV": -9.9, "upper_mark_eV": -1.9}, "Sb 5s": {"electrons_per_atom": 1.9, "centre_eV": -7.82, "lower_mark_eV": -12.0, "upper_mark_eV": -0.4}, "Sb 5p": {"electrons_per_atom": 2.2, "centre_eV": -3.56, "lower_mark_eV": -8.6, "upper_mark_eV": -2.4}, "I 5p": {"electrons_per_atom": 5.4, "centre_eV": -1.4, "lower_mark_eV": -3.2, "upper_mark_eV": -0.5}}, "shares_within_0.3_eV_of_the_valence_band_top_percent": {"I 5p": 69, "Sb 5s": 16, "N 2p": 7, "C 2p": 3, "Sb 5p": 1, "H 1s": 1, "the rest": 3}, "shares_within_0.3_eV_of_the_conduction_band_bottom_percent": {"C 2p": 74, "N 2p": 19, "I 5p": 2, "Sb 5p": 1, "the rest": 3}, "shares_of_the_highest_filled_state_percent": {"I 5p": 69, "Sb 5s": 16, "N 2p": 7, "C 2p": 4, "Sb 5p": 2, "H 1s": 1, "the rest": 3}, "shares_of_the_lowest_empty_state_percent": {"C 2p": 73, "N 2p": 18, "Sb 5p": 3, "I 5p": 3, "the rest": 3}}, "structure": {"cell": {"a": 8.898, "b": 9.587, "c": 10.65, "alpha": 67.35, "beta": 85.68, "gamma": 78.68}, "sites": [["N", "2i", 0.1113, 0.0924, 0.2318], ["N", "2i", 0.2176, 0.2657, 0.778], ["H", "2i", 0.0737, 0.7618, 0.7296], ["H", "2i", 0.0804, 0.4257, 0.2733], ["H", "2i", 0.0655, 0.3234, 0.914], ["H", "2i", 0.2092, 0.5112, 0.9351], ["H", "2i", 0.3094, 0.9591, 0.1961], ["H", "2i", 0.3197, 0.4918, 0.2762], ["H", "2i", 0.3818, 0.2227, 0.6434], ["H", "2i", 0.413, 0.659, 0.8565], ["H", "2i", 0.4782, 0.1379, 0.1881], ["H", "2i", 0.4599, 0.5995, 0.3449], ["C", "2i", 0.0485, 0.2216, 0.2508], ["C", "2i", 0.1349, 0.3263, 0.2511], ["C", "2i", 0.1713, 0.3448, 0.8581], ["C", "2i", 0.2518, 0.449, 0.8697], ["C", "2i", 0.2631, 0.0656, 0.2098], ["C", "2i", 0.293, 0.3007, 0.228], ["C", "2i", 0.3484, 0.2876, 0.7081], ["C", "2i", 0.3565, 0.1666, 0.2051], ["C", "2i", 0.3814, 0.4095, 0.2346], ["C", "2i", 0.3886, 0.4728, 0.7974], ["C", "2i", 0.4364, 0.3878, 0.7154], ["C", "2i", 0.4731, 0.5829, 0.8079], ["Sb", "2i", 0.0421, 0.0901, 0.7685], ["I", "2i", 0.1428, 0.6692, 0.4487], ["I", "2i", 0.2176, 0.8168, 0.0159], ["I", "2i", 0.2532, -0.0014, 0.591]], "relaxed_in": "r²SCAN+rVV10", "starting_structure": "a measured one from the Crystallography Open Database"}, "ground_state": {"method": "r²SCAN+rVV10", "program": "our DFT code", "energy_above_hull_meV_per_atom": 219, "magnetic_order": "none"}, "notes_on_the_results": {"notes": ["What a shell has below the lowest energy that is counted, as in the 2s bands of N, O and F, is left out, so its count can be short. That limit may run through a band here, so the marks and centres of N 2p and H 1s may depend on it.", "The remaining notes are on the crystal's structure and ground state.", "The ground state's band edges weren't searched for again with spin–orbit coupling, so its gap with that may be too wide."]}, "run_times": {"this_property": ["Our DFT code, r²SCAN+rVV10 single point with density of states (56 atoms, 3×3×3 k-mesh, 294-point k-mesh for the density of states): 4.6 min on 16 vCPUs (AMD EPYC)."]}}